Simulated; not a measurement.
{"formula": "LaAuZn2Al", "space_group": "Imm2", "property": "Mössbauer parameters", "of": {"nucleus": "197Au"}, "method": {"name": "r²SCAN", "program": "dft", "known_error": "Those of linear gold(I) were 11 to 38% too small, and those of square-planar gold(III) up to 1.9 mm/s off, most of all where the measured one is near zero."}, "notes": ["Spin–orbit coupling is left out, which can move the gradients at and beside Au. In our tests it moved some heavy elements' by next to nothing, and Bi's in Bi₂Se₃ by over half.", "The line was fitted to shifts from −1.47 to +2.45 mm/s, so one outside that range may be further off."], "values": {"sites": {"Au": {"isomer_shift_mm_per_s": null, "quadrupole_splitting_mm_per_s": 0.79, "Vzz_1e21_V_per_m2": 7.27, "asymmetry": 0.35, "Vzz_axis": "along b"}}}, "structure": {"cell": {"a": 4.296, "b": 4.313, "c": 10.937}, "sites": [["La", "2a", 0, 0, 0], ["Au", "2a", 0, 0, 0.378], ["Zn", "2a", 0, 0, 0.6146], ["Zn", "2b", 0, 0.5, 0.2399], ["Al", "2b", 0, 0.5, 0.7462]], "relaxed_in": "r²SCAN", "starting_structure": "a calculated one from the Alexandria database"}, "ground_state": {"method": "r²SCAN", "program": "dft", "energy_above_hull_meV_per_atom": 28, "magnetic_order": "none"}, "notes_on_the_results": {"notes": ["The parameters are for atoms at rest. Velocities are for the γ ray of 77.3 keV. The splitting has the sign of eQVzz, for the ground level's tabulated quadrupole moment Q of +547 mb (Stone, IAEA, INDC(NDS)-0833, 2021).", "At Au the isomer shift comes out as +5.18 mm/s.", "By Löwdin's projections in the DFT code, Au's d orbitals hold 9.62 electrons, and dxy + dx²−y² − (dxz + dyz)/2 − dz² is −0.02, with z along the axis of Vzz. These counts move charge from anions to cations, so they compare only between sites with like neighbours, and to about 0.03 electron. A positive imbalance makes Vzz more positive, but uneven p orbitals, which aren't counted, often outweigh it.", "The isomer shift is against a source in Pt, from the density at the nucleus by a straight line that is fitted to the measured shifts of 12 sites. It misses those by nearly a fifth of their range, so the shift isn't given as a value."]}, "run_times": {"this_property": ["r²SCAN single point with electric field gradients (5 atoms, 3,840 k-points): 3.0 min on 4 vCPUs (Intel Xeon).", "r²SCAN single point with electric field gradients on a coarser k-mesh as a check (5 atoms, 1,944 k-points): 60 s on 4 vCPUs (Intel Xeon).", "r²SCAN single point (5 atoms, 864 k-points): 25 s on 4 vCPUs (AMD EPYC).", "Together these used 18 vCPU-minutes."]}}